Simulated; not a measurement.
{"formula": "V2MoO6", "space_group": "P4_2/mnm", "property": "electric field gradients and quadrupole couplings", "method": {"name": "r²SCAN+U (U = 1 eV on V and 2.7 eV on Mo)", "program": "dft", "known_error": "In our tests on 74 crystals, none a known magnet or with a U, 83 quadrupole couplings lay typically 10% from the measured ones, but small ones can be far off, and in four salts with nearly degenerate d orbitals Fe's Mössbauer splittings were mostly 1.6 to 3 times too large."}, "notes": ["The gradients are for atoms at rest. Vzz is the tensor's principal value of largest size. A coupling is the size of eQVzz/h, for the isotope's tabulated quadrupole moment Q (Stone, IAEA, INDC(NDS)-0833, 2021). A site's number counts its element's sites in the structure's order.", "The gradients are those of the magnetic state, whose order, uneven filling of the orbitals or slight distortion can give a site a gradient or an asymmetry that the structure's symmetry forbids. Where it makes a site's atoms differ, the largest is given. An NQR line leaves out the hyperfine field of that order, which would split it.", "The remaining notes are on the crystal's structure and ground state.", "r²SCAN+U can choose the wrong magnetic order, or give one to a crystal that really has none.", "A U can give moments to a compound with one d electron that really has none, as it does the metal SrVO₃, and VO₂, whose ions really pair."], "caution": "Some of these results are doubtful; see the notes after them.", "structure": {"cell": {"a": 4.527, "c": 9.125}, "sites": [["V", "4e", 0, 0, 0.334], ["Mo", "2a", 0, 0, 0], ["O", "4f", 0.304, 0.304, 0], ["O", "8j", 0.2991, 0.2991, 0.3311]], "relaxed_in": "r²SCAN+U (U = 1 eV on V and 2.7 eV on Mo)", "starting_structure": "a guess, made by putting other elements into another crystal's structure, and relaxing or resizing it with learned potentials"}, "values": {"sites": {"V": {"Vzz_1e21_V_per_m2": 4.75, "asymmetry": 0.18, "Vzz_axis": "at right angles to c (towards a neighbouring O)", "isotope": "51V", "quadrupole_coupling_size_MHz": 5.98, "highest_NQR_line_MHz": 1.28}, "Mo": {"Vzz_1e21_V_per_m2": 3.59, "asymmetry": 0.31, "isotope": "95Mo", "quadrupole_coupling_size_MHz": 1.91, "highest_NQR_line_MHz": 0.562}, "O1": {"Vzz_1e21_V_per_m2": -1.33, "asymmetry": 0.22, "isotope": "17O", "quadrupole_coupling_size_MHz": 0.823, "highest_NQR_line_MHz": 0.244}, "O2": {"Vzz_1e21_V_per_m2": -1.65, "asymmetry": 0.8, "isotope": "17O", "quadrupole_coupling_size_MHz": 1.02, "highest_NQR_line_MHz": 0.279}}}, "ground_state": {"method": "r²SCAN+U", "program": "dft", "energy_above_hull_meV_per_atom": 11, "magnetic_order": "ferromagnetic"}, "notes_on_the_results": {"notes": ["By Löwdin's projections, V's d orbitals hold 3.16 electrons, and dxy + dx²−y² − (dxz + dyz)/2 − dz² is +0.48, with z along the axis of Vzz. These counts move charge from anions to cations, so they compare only between sites with like neighbours, and to about 0.03 electron. A positive imbalance makes Vzz more positive, but uneven p orbitals, which aren't counted, often outweigh it.", "At Mo, O1 and O2, a coarser mesh of k-points may change the gradient by up to a quarter, or by 0.04 × 10²¹ V/m² where it is small.", "Where the asymmetry is near 1, Vzz's sign and axis say little.", "The remaining notes are on the crystal's structure and ground state.", "The gap depends on the magnetic order: on the k-points of the final runs in r²SCAN+U, an order with opposed spins at +13.8 meV per V or Mo atom has a gap of about 0.3 eV, where the given order has none.", "The electrons with a U may settle in several states, and this is the lowest that a search found in this cell.", "The crystal comes out as a metal with its U, which suits insulators: a U favours moments, and an order of charges or orbitals that would open a gap can be missed."]}, "run_times": {"this_property": ["r²SCAN+U single point with electric field gradients, 2 runs (18 atoms, spin-polarised): 46 s (486 k-points) and 72 s (980 k-points) on 16 vCPUs (AMD EPYC).", "r²SCAN+U single point (18 atoms, 486 k-points, spin-polarised): 56 s on 16 vCPUs (AMD EPYC).", "Together these used 46 vCPU-minutes."]}}